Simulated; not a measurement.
{"formula": "Zr5Ge2As", "space_group": "I4/mcm", "property": "electric field gradients and quadrupole couplings", "method": {"name": "r²SCAN", "program": "dft", "known_error": "In our tests on 74 crystals, 83 quadrupole couplings of various elements lay typically 10% from the measured ones, and within 25% four times in five, though small ones can be far off."}, "notes": ["The gradients are for atoms at rest. Vzz is the tensor's principal value of largest size. A coupling is the size of eQVzz/h, for the isotope's tabulated quadrupole moment Q (Stone, IAEA, INDC(NDS)-0833, 2021). A site's number counts its element's sites in the structure's order."], "caution": "Some of these results are doubtful; see the notes after them.", "values": {"sites": {"Zr1": {"Vzz_1e21_V_per_m2": 13.8, "asymmetry": 0.0, "isotope": "91Zr", "quadrupole_coupling_size_MHz": 58.6, "highest_NQR_line_MHz": 17.6}, "Zr2": {"Vzz_1e21_V_per_m2": -2.37, "asymmetry": 0.93, "isotope": "91Zr", "quadrupole_coupling_size_MHz": 10.1, "highest_NQR_line_MHz": 2.7}, "Ge": {"Vzz_1e21_V_per_m2": 9.02, "asymmetry": 0.68, "isotope": "73Ge", "quadrupole_coupling_size_MHz": 42.8, "highest_NQR_line_MHz": 6.85}, "As": {"Vzz_1e21_V_per_m2": 3.94, "asymmetry": 0.0, "Vzz_axis": "along c (towards a neighbouring Zr)", "isotope": "75As", "quadrupole_coupling_size_MHz": 29.6, "highest_NQR_line_MHz": 14.8}}}, "structure": {"cell": {"a": 7.038, "c": 12.666}, "sites": [["Zr", "4c", 0, 0, 0], ["Zr", "16l", 0.1617, 0.6617, 0.1505], ["Ge", "8h", 0.3642, 0.8642, 0], ["As", "4a", 0, 0, 0.25]], "relaxed_in": "r²SCAN", "starting_structure": "a calculated one from the Alexandria database"}, "ground_state": {"method": "r²SCAN", "program": "dft", "energy_above_hull_meV_per_atom": 52, "magnetic_order": "none"}, "notes_on_the_results": {"notes": ["By Löwdin's projections, As's p orbital along the axis of Vzz holds 1.27 electrons, and the two across it 1.28 each on average. These counts move charge from anions to cations, so they compare only between sites with like neighbours, and to about 0.03 electron. In our tests an imbalance of under 0.2 electron followed the gradient poorly.", "At Zr1, Zr2 and Ge, a coarser mesh of k-points may change the gradient by up to a quarter, or by 0.04 × 10²¹ V/m² where it is small.", "Where the asymmetry is near 1, Vzz's sign and axis say little."]}, "run_times": {"this_property": ["r²SCAN single point with electric field gradients (16 atoms, 600 k-points): 16 s on 16 vCPUs (Intel Xeon).", "r²SCAN single point with electric field gradients (16 atoms, 288 k-points): 15 s on 4 vCPUs (AMD EPYC).", "r²SCAN single point (16 atoms, 288 k-points): 24 s on 4 vCPUs (AMD EPYC).", "Together these used 6.9 vCPU-minutes."]}}